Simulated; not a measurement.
{"series": "HF splitting across the bonds of amorphous SrTiO₃", "what_changes": "the bond", "about": "These values are gathered from the members' own records, and the series may have further members that aren't given here. A pair of members is compared in the methods that have both. The methods disagree on it if two put it in opposite orders, each by more than any stated margin, and it's otherwise too close to tell if one is within that margin. Signs are counted likewise. A percentage is null where the mean size is within the margin. Agreement between methods doesn't show that they're right.", "quantities": [{"quantity": "the lowest energy of reaction, in eV", "methods_and_checks": ["Plane-wave PAW DFT in VASP 6.6.1, at Γ, in periodic amorphous cells with no surface, which a learned potential quenched or annealed and DFT relaxed. The learned potential PET-MAD searched the bonds, and r²SCAN+rVV10 repeated a few. The other methods are single points at its structures. A molecule H–Y splits across a bond M–X, to give M–Y and X–H. It reacts, with no second one to help it, and energies have no zero-point term. A top is a path's highest saddle, and its barrier counts from the lowest minimum found before it, inside the film. A lowest value is among the few bonds that DFT repeated, and a typical one is a mean over about three near the potential's median. Energies over the free gas include the strain of making room in a cell of fixed volume, which a surface would spare, and which can outweigh the bonds' own energies in a dense film or for a large molecule. At a metal, Y usually ends among several cations, of which M is only one and needn't be the nearest, so a film's different bonds can give much the same products. In a silicate X may have no second Si, so that the reaction there cuts no bridge between two Si. These reactions missed our thin check against measurements: the lowest energies of reaction were about 1.1 eV (530%) too low, the measured ones lay between our lowest and typical ones, and one of three orders was wrong. In small molecules all four functionals put such tops about 0.2 eV (15%) under CCSD(T)'s, so their agreement doesn't bound the error. A typical value is also unsure by about 0.2 eV (11 to 27%), from the choice of bonds. In films with a metal, a harder search moved values by up to 0.4 eV (about half their size), and a large molecule's typical ones by far more."], "members": [{"member": "Sr–O", "note": "M and X stay bonded.", "r²SCAN+rVV10": -2.17, "r²SCAN": -2.01, "rev-vdW-DF2": -1.89, "PBE0-D3(BJ)": -2.16}, {"member": "Ti–O", "note": "M and X stay bonded.", "r²SCAN+rVV10": -2.25, "r²SCAN": -2.07, "rev-vdW-DF2": -1.92, "PBE0-D3(BJ)": -2.16}], "agreement": {"margin": 0.1, "all methods": {"on_each_member's_sign": {"agree": 2, "disagree": 0}, "on_each_pair's_order": {"agree": 0, "disagree": 0, "too_close_to_tell": 1}}, "r²SCAN against r²SCAN+rVV10": {"on_each_member's_sign": {"agree": 2, "disagree": 0}, "on_each_pair's_order": {"agree": 0, "disagree": 0, "too_close_to_tell": 1}, "mean_difference": 0.17, "mean_absolute_difference_as_percent_of_the_mean_size": 7.7, "mean_absolute_difference_in_changes_between_members_as_percent_of_their_mean_size": null}, "rev-vdW-DF2 against r²SCAN+rVV10": {"on_each_member's_sign": {"agree": 2, "disagree": 0}, "on_each_pair's_order": {"agree": 0, "disagree": 0, "too_close_to_tell": 1}, "mean_difference": 0.305, "mean_absolute_difference_as_percent_of_the_mean_size": 13.8, "mean_absolute_difference_in_changes_between_members_as_percent_of_their_mean_size": null}, "PBE0-D3(BJ) against r²SCAN+rVV10": {"on_each_member's_sign": {"agree": 2, "disagree": 0}, "on_each_pair's_order": {"agree": 0, "disagree": 0, "too_close_to_tell": 1}, "mean_difference": 0.05, "mean_absolute_difference_as_percent_of_the_mean_size": 2.3, "mean_absolute_difference_in_changes_between_members_as_percent_of_their_mean_size": null}}}, {"quantity": "a typical energy of reaction, in eV", "methods_and_checks": ["Plane-wave PAW DFT in VASP 6.6.1, at Γ, in periodic amorphous cells with no surface, which a learned potential quenched or annealed and DFT relaxed. The learned potential PET-MAD searched the bonds, and r²SCAN+rVV10 repeated a few. The other methods are single points at its structures. A molecule H–Y splits across a bond M–X, to give M–Y and X–H. It reacts, with no second one to help it, and energies have no zero-point term. A top is a path's highest saddle, and its barrier counts from the lowest minimum found before it, inside the film. A lowest value is among the few bonds that DFT repeated, and a typical one is a mean over about three near the potential's median. Energies over the free gas include the strain of making room in a cell of fixed volume, which a surface would spare, and which can outweigh the bonds' own energies in a dense film or for a large molecule. At a metal, Y usually ends among several cations, of which M is only one and needn't be the nearest, so a film's different bonds can give much the same products. In a silicate X may have no second Si, so that the reaction there cuts no bridge between two Si. These reactions missed our thin check against measurements: the lowest energies of reaction were about 1.1 eV (530%) too low, the measured ones lay between our lowest and typical ones, and one of three orders was wrong. In small molecules all four functionals put such tops about 0.2 eV (15%) under CCSD(T)'s, so their agreement doesn't bound the error. A typical value is also unsure by about 0.2 eV (11 to 27%), from the choice of bonds. In films with a metal, a harder search moved values by up to 0.4 eV (about half their size), and a large molecule's typical ones by far more."], "members": [{"member": "Sr–O", "note": "It's over 3 bonds. M and X stay bonded at 1 of them.", "r²SCAN+rVV10": -1.01, "r²SCAN": -0.83, "rev-vdW-DF2": -0.74, "PBE0-D3(BJ)": -0.85}, {"member": "Ti–O", "note": "It's over 3 bonds. The potential found a path of this reaction's own at only 12 of 24 random bonds. M and X stay bonded at 3 of them.", "r²SCAN+rVV10": -1.07, "r²SCAN": -0.89, "rev-vdW-DF2": -0.77, "PBE0-D3(BJ)": -0.94}], "agreement": {"margin": 0.1, "all methods": {"on_each_member's_sign": {"agree": 2, "disagree": 0}, "on_each_pair's_order": {"agree": 0, "disagree": 0, "too_close_to_tell": 1}}, "r²SCAN against r²SCAN+rVV10": {"on_each_member's_sign": {"agree": 2, "disagree": 0}, "on_each_pair's_order": {"agree": 0, "disagree": 0, "too_close_to_tell": 1}, "mean_difference": 0.18, "mean_absolute_difference_as_percent_of_the_mean_size": 17.3, "mean_absolute_difference_in_changes_between_members_as_percent_of_their_mean_size": null}, "rev-vdW-DF2 against r²SCAN+rVV10": {"on_each_member's_sign": {"agree": 2, "disagree": 0}, "on_each_pair's_order": {"agree": 0, "disagree": 0, "too_close_to_tell": 1}, "mean_difference": 0.285, "mean_absolute_difference_as_percent_of_the_mean_size": 27.4, "mean_absolute_difference_in_changes_between_members_as_percent_of_their_mean_size": null}, "PBE0-D3(BJ) against r²SCAN+rVV10": {"on_each_member's_sign": {"agree": 2, "disagree": 0}, "on_each_pair's_order": {"agree": 0, "disagree": 0, "too_close_to_tell": 1}, "mean_difference": 0.145, "mean_absolute_difference_as_percent_of_the_mean_size": 13.9, "mean_absolute_difference_in_changes_between_members_as_percent_of_their_mean_size": null}}}]}